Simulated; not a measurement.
{"film": "amorphous In–Ga–Zn oxide (In:Ga:Zn = 1:1:2)", "defect": "an oxygen vacancy", "method": "Plane-wave PAW DFT in VASP 6.6.1, with the potentials In_d, Ga_d_GW, Zn, O and H, at 450 eV, in a periodic amorphous cell of about 72 metal atoms, made self-consistent at the one k-point (¼, ¼, ¼). Each run begins with a rough one in PBEsol, which in a charged cell gives a BRMIX warning, as it starts from neutral atoms. Every run is a single point at a structure that r²SCAN relaxed in our DFT code, in a cell that a learned potential had quenched. A defect's structure is a minimum from a search about one site. It needn't be the lowest there, nor its charge the stable one. The cell has one defect for about 100 O, and a uniform background cancels any charge. Its O are matched to the perfect film's by the least movement, which also names any vacant site, and a distance from the defect is from the nearest of that site and its H. r²SCAN and LAK are meta-GGAs, and HSE06 is a screened hybrid. A shift is a core electron's binding energy, as XPS sees it, less its element's mean in the perfect cell. An initial-state shift has no hole, and is that of the depth of r²SCAN's 1s level, for the metals too. A shift with the hole comes from the cost in total energy of taking an electron from one atom's O 1s, In 3d, Ga 2p or Zn 2p shell and out of the cell, while the valence electrons relax, without spin, and the atoms and the other core electrons are held. That cost less the 1s level's depth is set against its mean over eight O, or two atoms of that metal, drawn at random from the perfect cell, and the difference is added to the initial-state shift. A defect's cell is aligned with the perfect one on the levels of the half of the atoms that lie furthest from the defect. The atoms described are any hydroxyl's O, the nearest metal to any H on metal and, where electrons are trapped, the nearby metal or pair of metals whose spheres gain most s electrons in r²SCAN. Beside an H, those must also match the metals that hold the electrons in our DFT code. If that leaves no O or no metal, the most changed one is added, which is that within 4 Å whose 1s level the defect moves most, up or down. In, Ga and Zn count as bonded to O within 2.65, 2.35 and 2.5 Å, and to H within 2.45, 2.2 and 2.25, and H to O within 1.3.", "film's_making": "The film is modelled by 8 cubic, periodic and stoichiometric cells of 162 atoms, with no surface and no hydrogen of their own. A learned potential cooled each from a melt, at 30 K/ps from 1,900 to 700 K, at no pressure. Most compositions were cooled more slowly, but those like this one then tend to crystallise. r²SCAN relaxed the cells to zero pressure, though a cube keeps a shear stress of about 1 GPa, and aged them: it put a vacancy (neutral, and +2) or a proton at each O, or a hydride beside each metal atom, relaxed, undid that and relaxed again, and kept any form that was over 0.04 eV lower with no O–O or metal–metal bond. A wider search can still find lower ones. A sputtered or ALD film isn't made so, and its structure may differ.", "known_errors": "An initial-state shift can have the wrong sign beside a defect: in our first 450 or so defects, r²SCAN's hole added 0.4 to 1.0 eV at a hydroxyl, and took 0.3 to 1.0 eV from a metal with trapped electrons, 0.2 ± 0.1 from a hydride's metal and 0.1 ± 0.2 from an O beside a vacancy. Beside a charged defect that was alone, with no free carriers, the shifts would be roughly 0.2 eV higher for each positive charge and lower for each negative one, which can be 100% of them, and that isn't added. The few drawn atoms leave the zero of the shifts with a hole unsure by about 0.04 eV, or 8% of a shift of 0.5 eV. In five defects' cells, a cutoff of 600 eV or four k-points moved r²SCAN's shifts by at most 0.01 eV, or 2% of their mean size. Between gases, such shifts were within about 5% of those of PySCF with all electrons, though each metal had only two or three gases. No larger cell was tried, and no second code has repeated a film.", "lab_check": "Against hydroxyls' measured O 1s shifts in eight crystalline hydroxides and oxyhydroxides, r²SCAN's were 14% (0.16 eV) off on average, mostly too small, which passes our bar of 25%. LAK's and HSE06's were 12% off. In amorphous InGaZnO₄, ZnGa₂O₄ and ZnAl₂O₄, seven separations of O 1s from a metal's line, less the same in that metal's own oxide, were 92% (0.23 eV) off in r²SCAN, which misses that bar, though the sources themselves scatter by 0.1 to 0.3 eV. The shifts of metal–metal bonds in GaSe and InSe had the right sign and were 33% too small, but are too few for a test. No shift at a vacancy or a hydride was checked.", "series": "XPS shifts: oxygen vacancies in amorphous In–Ga–Zn oxide (In:Ga:Zn = 1:1:2)", "cell": {"name": "cell 1, site 132", "atoms_with_no_defect": "In18 Ga18 Zn36 O90", "side_Å": 12.81, "film's_density_g/cm³": 5.67}, "charge": "+2", "metals_about_the_vacant_site_in_the_perfect_film": "Ga2Zn", "atoms_within_4_Å_of_the_defect_or_described_below,_by_their_numbers_in_this_cell,_xyz_in_Å": "the vacant site: 0.00 0.00 0.00; O 141: 1.04 0.71 -0.96; Ga 22: 1.39 -0.97 -0.17; Ga 18: -0.50 1.69 -0.82; Zn 64: -1.61 -0.88 0.64; O 101: -0.21 -2.08 -0.06; O 74: -2.01 0.57 -0.72; O 151: 1.65 -1.22 1.74; O 95: -1.49 0.06 2.30; O 113: -0.29 2.89 0.52; O 158: 1.36 -1.74 -2.15; O 127: 3.23 -0.36 -0.32; Zn 51: -2.29 -0.56 -2.31; In 14: 0.62 -0.19 3.28; Zn 63: 2.02 0.12 -2.67; In 3: -1.36 2.29 2.25; O 123: -0.79 2.53 -2.44; O 147: 0.52 1.84 3.10; Zn 40: -0.32 -3.63 1.19; O 102: -3.40 -1.77 0.57; Zn 38: 3.60 1.58 -0.33; O 77: -1.09 -0.27 -3.79", "about_this_form": ["This form is a minimum in r²SCAN, but not in HSE06. Relaxing it in HSE06 in our DFT code led to another structure, with a move of 0.8 Å and a formation energy about 0.1 eV lower. All values here, HSE06's included, are at r²SCAN's structure.", "The film doesn't go back once this defect is undone, so its changes include a lasting rearrangement."], "atoms": [{"line": "O 1s of atom 74", "is": "the most changed O within 4 Å", "neighbours_(and_how_many_O_each_metal_has)": "Ga at 1.89 Å (4 O), Zn at 1.97 Å (4 O), Zn at 2.01 Å (4 O), Zn at 2.04 Å (4 O)", "from_the_defect_Å": 2.21, "in_the_perfect_film": "Zn at 1.85 Å (3 O), Zn at 2.01 Å (4 O), Zn at 2.02 Å (4 O), In at 2.24 Å (6 O)", "moved_from_there_Å": 0.97, "initial-state_shift_in_r²SCAN_eV": 0.96, "of_which_the_change_from_the_perfect_film_eV": 0.87, "shift_with_the_hole_eV": {"r²SCAN": 0.94, "LAK": 0.96, "HSE06": 0.98}}, {"line": "Ga 2p of atom 22", "is": "the most changed metal within 4 Å", "neighbours": "O at 1.89, 1.94, 1.94, 1.95 and 2.13 Å; nearest metal Zn at 2.80 Å", "from_the_defect_Å": 1.7, "in_the_perfect_film": "O at 1.85, 1.88, 1.95, 1.96 and 2.01 Å; nearest metal Zn at 2.80 Å", "moved_from_there_Å": 0.41, "initial-state_shift_in_r²SCAN_eV": 0.56, "of_which_the_change_from_the_perfect_film_eV": 0.77, "shift_with_the_hole_eV": {"r²SCAN": 0.44, "LAK": 0.49, "HSE06": 0.48}}], "other_atoms_within_4_Å": {"columns": "the atom (and its neighbours), its distance from the defect in Å, its initial-state shift in r²SCAN, and the change in that from the perfect film, in eV", "rows": ["O 141 (Ga2Zn, was InGaZn2) 1.58 0.26 0.00", "Ga 18 (4 O) 1.94 0.07 0.35", "Zn 64 (4 O) 1.94 0.42 0.52", "O 101 (InGaZn2, was InGaZn) 2.09 0.47 0.77", "O 151 (InGa2) 2.69 0.12 0.20", "O 95 (In2Zn2) 2.74 0.16 0.34", "O 113 (InGaZn) 2.95 -0.18 0.16", "O 158 (InGaZn3, was GaZn3) 3.08 0.34 0.42", "O 127 (Ga2Zn) 3.27 0.16 0.39", "Zn 51 (4 O, was 3 O) 3.30 0.35 -0.45", "In 14 (5 O) 3.35 0.06 0.02", "Zn 63 (4 O) 3.35 0.32 0.33", "In 3 (6 O) 3.49 -0.23 0.05", "O 123 (InGa2, was InGaZn) 3.60 0.45 0.64", "O 147 (In2Zn, was In2Zn2) 3.64 -0.50 -0.28", "Zn 40 (4 O) 3.83 0.07 0.32", "O 102 (InGaZn2) 3.88 1.15 0.53", "Zn 38 (3 O) 3.95 0.58 0.11", "O 77 (InGaZn2, was InZn3) 3.96 0.12 0.47"]}, "initial-state_shifts_in_r²SCAN_of_the_cell's_89_O": {"mean_change_from_the_perfect_film_of_the_12_within_4_Å_eV": 0.38, "greatest_eV": {"here": 1.15, "at_the_same_sites_in_the_perfect_film": 0.79}, "number_over_+0.8_eV": {"here": 3, "at_the_same_sites_in_the_perfect_film": 0}}, "rough_addition_to_the_shifts_beside_the_defect_if_it_were_alone,_with_no_background_or_free_carriers,_as_a_point_charge_in_the_film's_calculated_static_permittivity_eV": 0.46, "mean_seconds_for_one_hole_on_16_vCPUs,_with_the_last_two_starting_from_r²SCAN's_orbitals": {"the start in PBEsol": 192, "r²SCAN": 294, "LAK": 344, "HSE06": 2050}, "run_times": ["r²SCAN ground state, with core levels and field gradients, in VASP, 2 runs (161 to 162 atoms): 581 to 937 s each on 16 vCPUs (AMD EPYC, Intel Xeon).", "single points with a core hole in r²SCAN, then LAK, then HSE06, in VASP, 2 runs (161 atoms): 2,772 to 2,991 s each on 16 vCPUs (AMD EPYC, Intel Xeon).", "LAK ground state, with core levels and field gradients, in VASP (161 atoms): 872 s on 16 vCPUs (AMD EPYC).", "HSE06 ground state, with core levels and field gradients, in VASP (161 atoms): 2,769 s on 16 vCPUs (Intel Xeon)."]}